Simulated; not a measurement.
{"series": "B adatoms on faces of Cu", "what_changes": "the face", "about": "These values are gathered from the members' own records, and the series may have further members that aren't given here. A pair of members is compared in the methods that have both. The methods disagree on it if two put it in opposite orders, each by more than any stated margin, and it's otherwise too close to tell if one is within that margin. Signs are counted likewise. A percentage is null where the mean size is within the margin. Agreement between methods doesn't show that they're right.", "quantities": [{"quantity": "barrier for hopping, in the easiest direction, in eV", "methods_and_checks": ["Plane-wave PAW in the DFT code. Sites and paths were searched on a learned potential that was corrected to each member's first method, and were converged in every semilocal one, while any hybrid's values are single points. A barrier for hopping is the highest saddle on the lowest route that was found from the adatom's lowest site to a copy of it, less that site's energy. On flat faces, mostly of metals, r²SCAN+rVV10's barriers have a median error of 26% against 87 measurements, which misses our mark of 20%."], "members": [{"member": "Cu(100)", "note": "Its own record lists a doubt.", "RPBE": 0.492}, {"member": "Cu(110)", "note": "Its own record lists a doubt, and the adatom is only metastable on the surface.", "r²SCAN+rVV10": 0.223, "PBEsol": 0.225, "RPBE": 0.214}, {"member": "Cu(111)", "r²SCAN+rVV10": 0.053, "PBEsol": 0.065, "RPBE": 0.097}], "agreement": {"margin": 0.02, "all methods": {"on_each_member's_sign": {"agree": 2, "disagree": 0}, "on_each_pair's_order": {"agree": 1, "disagree": 0}}, "r²SCAN+rVV10 against RPBE": {"on_each_member's_sign": {"agree": 2, "disagree": 0}, "on_each_pair's_order": {"agree": 1, "disagree": 0}, "mean_difference": -0.0175, "mean_absolute_difference_as_percent_of_the_mean_size": 17.0, "mean_absolute_difference_in_changes_between_members_as_percent_of_their_mean_size": 45.3}, "PBEsol against RPBE": {"on_each_member's_sign": {"agree": 2, "disagree": 0}, "on_each_pair's_order": {"agree": 1, "disagree": 0}, "mean_difference": -0.0105, "mean_absolute_difference_as_percent_of_the_mean_size": 13.8, "mean_absolute_difference_in_changes_between_members_as_percent_of_their_mean_size": 36.8}}}, {"quantity": "adsorption energy, in eV", "methods_and_checks": ["Plane-wave PAW in the DFT code. Sites and paths were searched on a learned potential that was corrected to each member's first method, and were converged in every semilocal one, while any hybrid's values are single points. An adsorption energy is from the clean slab and the free atom, and is negative where the atom binds. Against 26 measured adsorption energies of metal atoms, nearly all on metals, r²SCAN+rVV10's median error is 26% (0.53 eV; always guessing the measured median gives 15%), and it binds too strongly in 21. That misses our mark of 10%."], "members": [{"member": "Cu(100)", "note": "Its own record lists a doubt.", "r²SCAN+rVV10": -5.558, "PBEsol": -5.947, "RPBE": -4.987}, {"member": "Cu(110)", "note": "Its own record lists a doubt, and the adatom is only metastable on the surface.", "r²SCAN+rVV10": -5.308, "PBEsol": -5.691, "RPBE": -4.717}, {"member": "Cu(111)", "r²SCAN+rVV10": -4.257, "PBEsol": -4.613, "RPBE": -3.822}], "agreement": {"margin": 0.02, "all methods": {"on_each_member's_sign": {"agree": 3, "disagree": 0}, "on_each_pair's_order": {"agree": 3, "disagree": 0}}, "PBEsol against r²SCAN+rVV10": {"on_each_member's_sign": {"agree": 3, "disagree": 0}, "on_each_pair's_order": {"agree": 3, "disagree": 0}, "mean_difference": -0.376, "mean_absolute_difference_as_percent_of_the_mean_size": 7.5, "mean_absolute_difference_in_changes_between_members_as_percent_of_their_mean_size": 2.5}, "RPBE against r²SCAN+rVV10": {"on_each_member's_sign": {"agree": 3, "disagree": 0}, "on_each_pair's_order": {"agree": 3, "disagree": 0}, "mean_difference": 0.532, "mean_absolute_difference_as_percent_of_the_mean_size": 10.6, "mean_absolute_difference_in_changes_between_members_as_percent_of_their_mean_size": 12.0}}}]}